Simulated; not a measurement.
{"material": "amorphous Ge₂₄Se₆₅S₁₁", "family": "selector and phase-change alloys", "design": {"base": "Se", "second": "Ge", "second_percent": 24, "third": "S", "third_percent": 11, "fourth": null, "fourth_percent": 0}, "nominal_atomic_percent": {"Ge": 24.0, "S": 11.0, "Se": 65.0}, "method": "One cell of this glass, which learned potentials quenched from the melt and DFT then relaxed. One cell's values scatter about the glass's. The melts were cooled under a load, which was chosen to bring six trial glasses near their measured densities. So fast a quench leaves more disorder than a real glass has, and the composition may really crystallise or unmix. VASP then calculated the cells in r²SCAN+rVV10 at one k-point, without spin. A cell counts as relaxed if no force is over 0.15 eV/Å. A learned potential proposes how the ions follow a strain or a field, and directions in which it slides are pinned. That can leave one cell's modulus a fifth too high. The moduli are Voigt's averages, an upper bound. Neighbours are counted within 0.4 Å of the sum of their covalent radii but not across four-membered rings, and their means are over the atoms. The mean bond length averages each kind of bond's median. The formation energy is from the elements' crystals and molecules, whose runs had their own cutoff and k-meshes, with no correction. The electrons' responses are plain r²SCAN's. The spectrum is of independent electrons on a finer mesh, with the empty bands raised by HSE06's shift. Tauc's line is fitted where α is 100,000 to 400,000 per cm. The index is at 1550 nm, from that spectrum alone. The index leaves out the defects' absorption, below the Tauc gap or under 0.25 eV in r²SCAN. A nearly gapless cell's index can be a fifth from the others'.", "check_against_measurements": {"summary": "Against measurements on chalcogenide films and glasses, this method's mean error, and its root-mean-square error in a change, were: density 3% low and 4% (32 cases, and 1 with no value); Young's modulus 14% low and 20% (32 cases); index 7% high and 11% (18 cases); dielectric constant κ 4% high and 24% (8 cases, and 2 with no value); Tauc gap 22% low and 29% (27 cases). Over amorphous materials of all sorts, they were 1% high and 2% for 50 bond lengths, and 1% high and 13% for 53 coordination numbers. Between like materials the Tauc gap did no better than predicting no change. There were too few cases to judge dielectric constant κ. No formation energy or thermal conductivity was compared.", "properties": {"density": {"bar": "met", "least_change_taken_as_resolved": "10%"}, "Young's modulus": {"bar": "missed, with an error in a change of 20%, against a bar of 13% and 44% for predicting no change", "least_change_taken_as_resolved": "22%"}, "refractive index": {"bar": "missed, with an error in a change of 11%, against a bar of 3.5% and 22% for predicting no change", "least_change_taken_as_resolved": "13%"}, "mean bond length": {"bar": "missed, with an error in a change of 2.7% among films, against a bar of 2% and 22% for predicting no change", "least_change_taken_as_resolved": "4%"}, "mean coordination number": {"bar": "missed, with an error in a change of 13% (15% among films), against a bar of 10% and 69% for predicting no change", "least_change_taken_as_resolved": "17%"}}, "failed": {"Tauc gap, between like materials": "an error in a change of 29%, against a bar of 9% and 24% for predicting no change"}}, "atoms_in_the_cell": {"Ge": 24, "S": 11, "Se": 65}, "density_g_per_cm3": 3.988, "youngs_modulus_gpa": 16.577, "mean_coordination": 2.48, "mean_bond_length_angstrom": 2.353, "formation_energy_ev_per_atom": -0.145, "static_dielectric_constant": 7.466, "refractive_index": 2.419, "tauc_gap_ev": 1.839, "bulk_modulus_gpa": 12.472, "shear_modulus_gpa": 6.483, "electronic_dielectric_constant": 5.873, "hse06_gap_between_levels_at_gamma_ev": 1.971, "failures": [], "structure_from_the_learned_potential": {"cubic_cell_side_angstrom": 14.397, "positions_angstrom": {"Ge": [[12.006, 1.396, 2.693], [0.229, 8.136, 9.077], [10.018, 3.466, 11.951], [3.366, 9.036, 7.721], [4.213, 3.077, 3.944], [5.014, 6.196, 2.489], [11.746, 1.635, 13.385], [5.492, 4.198, 10.366], [3.105, 11.712, 5.413], [8.415, 5.891, 10.98], [7.632, 3.907, 3.017], [0.676, 2.039, 4.884], [0.081, 13.587, 12.32], [14.313, 4.917, 7.032], [2.406, 5.563, 9.361], [7.18, 11.372, 13.359], [9.345, 12.333, 10.808], [0.701, 13.336, 6.415], [5.237, 3.15, 0.594], [13.034, 9.021, 1.739], [9.529, 7.902, 5.63], [9.98, 13.083, 7.997], [6.0, 9.262, 0.951], [10.333, 7.105, 8.44]], "S": [[10.661, 13.958, 9.959], [7.185, 6.096, 2.978], [0.895, 6.63, 10.561], [3.864, 2.091, 1.986], [1.6, 3.914, 8.093], [7.407, 2.917, 1.047], [12.23, 3.143, 11.803], [6.271, 6.269, 10.597], [8.729, 11.427, 8.864], [9.546, 1.531, 12.925], [14.173, 0.964, 6.639]], "Se": [[3.532, 5.337, 4.107], [0.492, 11.313, 11.847], [2.817, 12.937, 7.458], [11.571, 12.509, 6.296], [14.396, 1.052, 2.844], [2.984, 1.75, 5.435], [6.613, 2.565, 11.688], [8.903, 3.814, 9.871], [6.45, 2.8, 4.754], [0.451, 7.54, 2.316], [11.09, 13.602, 2.144], [11.476, 9.568, 3.416], [5.406, 10.198, 8.189], [3.887, 6.71, 7.904], [1.373, 2.198, 10.978], [12.272, 11.082, 10.22], [13.552, 11.757, 7.335], [1.003, 2.168, 13.293], [7.583, 9.197, 5.215], [5.948, 13.959, 4.3], [4.83, 1.853, 13.062], [0.04, 7.284, 6.848], [14.26, 0.453, 10.321], [10.747, 10.882, 12.064], [7.564, 13.284, 12.075], [2.314, 9.465, 14.247], [6.747, 8.479, 7.357], [9.935, 4.205, 3.599], [2.626, 9.382, 5.49], [5.359, 1.393, 8.135], [11.721, 7.969, 0.021], [14.348, 4.276, 4.741], [4.572, 8.509, 2.656], [4.516, 5.416, 0.302], [5.407, 11.522, 0.504], [10.749, 2.246, 4.567], [9.262, 7.98, 10.336], [9.221, 5.357, 13.136], [12.405, 13.775, 13.525], [6.583, 9.676, 11.842], [2.694, 11.213, 12.769], [11.861, 2.984, 0.94], [11.976, 5.695, 9.467], [1.71, 9.969, 9.132], [8.936, 5.961, 6.881], [1.853, 14.393, 13.677], [1.72, 10.63, 1.795], [13.886, 11.2, 1.343], [5.21, 11.654, 4.383], [1.377, 12.793, 4.197], [11.025, 8.926, 7.142], [10.699, 7.322, 3.668], [13.356, 6.44, 13.749], [5.88, 7.95, 13.349], [8.284, 9.277, 1.713], [7.426, 0.692, 8.88], [5.591, 3.747, 8.037], [8.683, 0.305, 6.872], [13.836, 5.577, 1.47], [12.239, 4.077, 7.812], [9.115, 11.024, 0.344], [9.538, 13.132, 3.796], [12.661, 8.719, 10.279], [7.505, 13.858, 2.661], [3.331, 4.487, 11.264]]}}, "structure_relaxed_by_dft": {"cubic_cell_side_angstrom": 14.438, "positions_angstrom": {"Ge": [[11.964, 1.349, 2.694], [0.239, 8.174, 9.131], [10.038, 3.479, 11.995], [3.376, 9.071, 7.727], [4.213, 3.061, 3.891], [5.085, 6.175, 2.42], [11.74, 1.612, 13.441], [5.523, 4.234, 10.372], [3.084, 11.714, 5.393], [8.436, 5.936, 11.012], [7.651, 3.847, 3.053], [0.644, 2.065, 4.885], [0.119, 13.605, 12.397], [14.366, 4.921, 7.095], [2.454, 5.61, 9.376], [7.195, 11.432, 13.422], [9.334, 12.359, 10.792], [0.722, 13.401, 6.462], [5.301, 3.114, 0.562], [13.108, 9.036, 1.726], [9.59, 7.986, 5.666], [9.981, 13.145, 7.966], [6.051, 9.365, 1.01], [10.411, 7.158, 8.482]], "S": [[10.616, 14.025, 9.942], [7.232, 6.044, 3.012], [0.952, 6.674, 10.603], [3.892, 2.051, 1.933], [1.642, 3.936, 8.121], [7.465, 2.844, 1.071], [12.258, 3.157, 11.897], [6.298, 6.325, 10.577], [8.763, 11.453, 8.828], [9.539, 1.514, 12.919], [14.246, 1.004, 6.688]], "Se": [[3.533, 5.321, 3.992], [0.496, 11.326, 11.883], [2.866, 12.945, 7.45], [11.632, 12.664, 6.291], [14.378, 1.068, 2.858], [2.962, 1.773, 5.404], [6.654, 2.6, 11.682], [8.967, 3.874, 9.895], [6.42, 2.757, 4.769], [0.457, 7.544, 2.305], [11.059, 13.575, 2.142], [11.533, 9.599, 3.407], [5.409, 10.26, 8.188], [3.923, 6.747, 7.89], [1.326, 2.194, 11.034], [12.314, 11.125, 10.28], [13.576, 11.852, 7.389], [1.043, 2.165, 13.347], [7.668, 9.326, 5.227], [5.909, 13.934, 4.267], [4.889, 1.83, 13.054], [0.036, 7.287, 6.914], [14.233, 0.437, 10.423], [10.719, 10.916, 12.081], [7.555, 13.31, 12.067], [2.332, 9.471, 14.306], [6.771, 8.552, 7.352], [9.929, 4.152, 3.728], [2.619, 9.38, 5.49], [5.306, 1.446, 8.106], [11.76, 8.039, 0.021], [14.33, 4.295, 4.784], [4.617, 8.481, 2.664], [4.66, 5.385, 0.217], [5.403, 11.607, 0.514], [10.743, 2.15, 4.599], [9.302, 8.024, 10.371], [9.214, 5.37, 13.177], [12.5, 13.83, 13.653], [6.522, 9.793, 11.882], [2.699, 11.201, 12.808], [11.791, 2.964, 0.964], [12.033, 5.743, 9.539], [1.713, 10.006, 9.141], [9.015, 6.027, 6.912], [1.907, 14.423, 13.734], [1.763, 10.656, 1.812], [13.966, 11.227, 1.357], [5.168, 11.615, 4.325], [1.34, 12.83, 4.228], [11.107, 8.995, 7.185], [10.705, 7.377, 3.676], [13.356, 6.451, 13.776], [6.139, 8.032, 13.447], [8.23, 9.51, 1.963], [7.348, 0.65, 8.828], [5.611, 3.793, 8.03], [8.582, 0.216, 6.799], [13.836, 5.593, 1.447], [12.314, 4.072, 7.95], [9.149, 10.994, 0.32], [9.562, 13.044, 3.838], [12.736, 8.761, 10.378], [7.551, 13.874, 2.71], [3.36, 4.48, 11.271]]}}, "run_times": ["melt and quench on a learned NEP in LAMMPS, and an anneal on PET-MAD-S 1.6, 6 runs (100 atoms): 773 to 1,845 s each on 4 vCPUs (AMD EPYC, Intel Xeon).", "r²SCAN+rVV10 relaxation in VASP, 6 runs (100 atoms): 464 to 2,314 s each on 16 vCPUs (AMD EPYC).", "r²SCAN response to a field in VASP, 4 runs (100 atoms): 1,613 to 2,755 s each on 16 vCPUs (AMD EPYC).", "r²SCAN+rVV10 force constants in VASP, 4 runs (100 atoms): 794 to 1,029 s each on 16 vCPUs (AMD EPYC).", "r²SCAN+rVV10 elastic constants in VASP, 6 runs (100 atoms): 873 to 2,203 s each on 16 vCPUs (AMD EPYC, Intel Xeon).", "HSE06 levels in VASP, 4 runs (100 atoms): 265 to 1,683 s each on 16 vCPUs (AMD EPYC).", "r²SCAN optical spectrum in VASP, 4 runs (100 atoms): 513 to 1,118 s each on 16 vCPUs (AMD EPYC)."]}